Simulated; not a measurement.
{"formula": "Mn2WO5", "space_group": "C2/c", "property": "electronic permittivity and Born charges", "method": {"name": "HSE06 perturbation theory, with the ions held, on the structure from r²SCAN+U (U = 1.7 eV on Mn and 3 eV on W), in its magnetic order", "program": "dft", "known_error": "In our tests of HSE06 on 15 magnetic insulators, beside four in which it gave no value or didn't finish, the electronic permittivity was typically 6% from the measured one, and no crystal's mean error was much over 10%, except in two compounds of Eu, whose values were 20 and 51% too high."}, "notes": ["The indices and the reflectance, at normal incidence, hold well below the gap and above the vibrations, and the polarisability is by Clausius and Mossotti's relation. A single permittivity is a mean over directions, and the single index and the reflectance follow from the mean electronic permittivity. The principal indices are listed lowest first, and the birefringence is their spread.", "Tensors have x along a and y in the plane of a and b, and a Born tensor is that of the atom at its site's listed position, with a row for each direction of the field. An element's sites are numbered in the structure's order.", "The values leave out spin–orbit coupling.", "The remaining notes are on the crystal's structure and ground state.", "In our tests on oxides of divalent Mn or Ni, the gap in r²SCAN with a U was mostly too narrow, by up to 1.8 eV.", "r²SCAN+U can choose the wrong magnetic order, or give one to a crystal that really has none."], "caution": "Some of these results are doubtful; see the notes after them.", "values": {"electronic_permittivity": 4.99, "refractive_index": 2.23, "principal_refractive_indices": [2.183, 2.231, 2.286], "birefringence": 0.103, "reflectance_below_the_gap": 0.146, "electronic_polarisability_Å3_per_formula_unit": 12.9, "electronic_permittivity_tensor": [[4.92, 0, 0.09], [0, 5.23, 0], [0.09, 0, 4.82]], "born_charges_e": [{"site": "Mn", "mean": 2.58, "tensor": [[2.51, 0.35, 0.19], [0.11, 2.84, -0.33], [0.16, 0.24, 2.4]]}, {"site": "W", "mean": 7.92, "tensor": [[7.43, 0.48, -0.3], [-0.55, 7.83, 0.2], [-0.06, -0.26, 8.52]]}, {"site": "O1", "mean": -2.97, "tensor": [[-1.8, 0, 1.57], [0, -2.31, 0], [1.47, 0, -4.8]]}, {"site": "O2", "mean": -2.56, "tensor": [[-1.99, -1.16, 0.32], [-1.19, -3.61, 0.12], [0.33, 0.44, -2.08]]}, {"site": "O3", "mean": -2.5, "tensor": [[-3.33, -0.54, -1.14], [-0.58, -2.0, -0.53], [-1.19, -0.69, -2.18]]}]}, "structure": {"cell": {"a": 10.829, "b": 5.187, "c": 7.274, "beta": 111.72}, "sites": [["Mn", "8f", 0.1435, 0.4982, 0.2555], ["W", "4a", 0, 0, 0], ["O", "4e", 0, 0.8436, 0.25], ["O", "8f", 0.0801, 0.3092, 0.4614], ["O", "8f", 0.1698, 0.1469, 0.1366]], "relaxed_in": "r²SCAN+U (U = 1.7 eV on Mn and 3 eV on W)", "starting_structure": "a calculated one from the Alexandria database"}, "ground_state": {"method": "r²SCAN+U", "program": "dft", "energy_above_hull_meV_per_atom": 50, "magnetic_order": "antiferromagnetic"}, "notes_on_the_results": {"notes": ["The structure's stability wasn't tested in HSE06. In r²SCAN+U a vibration at Γ is imaginary, at 108i cm⁻¹."]}, "run_times": {"this_property": ["HSE06 single point (16 atoms, 30 k-points, spin-polarised): 26 s on 16 vCPUs (AMD EPYC).", "HSE06 DFPT permittivity and Born charges with their ground state (16 atoms, 30 k-points, further k-points of its own for the field's response, spin-polarised): 7.9 min on 32 vCPUs (Intel Xeon).", "Together these used 4.3 vCPU-hours."]}}